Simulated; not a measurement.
{"reaction": "[MoMe5]2 → 2 MoMe5", "what": "Splitting the dimer of pentamethylmolybdenum, in the gas", "ligands": {"Me": "methyl"}, "about": "Each species is calculated as one uncharged molecule in vacuum, in its lowest form found, whatever its form in a real solid, liquid or vapour. Molecules are chosen to fill series, and some have never been made.", "series": ["Splitting the dimer of MMe5, in the gas", "Splitting the dimer of MoZ5, in the gas"], "method": {"program": "The DFT code, in Gaussian basis sets, with all electrons and scalar relativity (X2C).", "structures": "Shapes, conformers and spins were searched with the learned potential OrbMol-v2. The lowest few of each spin were then relaxed in PBE0-D3(BJ), which also gave the harmonic vibrations. That used x2c-TZVPPall on C and H, and the energies' basis on other atoms.", "energies": "Single points on those structures, each with a search for lower electronic states, in x2c-TZVPPall (quadruple zeta from K on) with added diffuse functions, and with no counterpoise correction. Open shells are unrestricted, and so is a singlet where that lowers it. Each species has the spin that is lowest in ωB97M-V, which is the main method. ωB97M(2) is a double hybrid. Its second-order term can fail badly for a partly filled d shell, above all in the first row.", "thermal_terms": "An ideal gas at 1 bar, of rigid rotors with PBE0-D3(BJ)'s unscaled harmonic vibrations. The entropy of modes under about 100 cm⁻¹ is damped by Grimme's formula. Only one conformer counts, so entropies and free energies of floppy molecules are rough. All the methods share these terms, and the spin–orbit shift.", "charges_and_bond_orders": "Intrinsic charges and spin populations come from the DFT code's own form of intrinsic atomic orbitals, and bond orders are Wiberg–Mayer indices in similar orbitals.", "spin_orbit_coupling": "Its shift is that of self-consistent two-component PBE0, in a triple-zeta basis with spin–orbit core potentials on heavy atoms. A light degenerate radical has its first-order lowering instead, and a free F, Cl or Br atom has its hydride's shift plus that lowering (an atom's from the DFT code's built-in PBE atom)."}, "check_against_measurements": "This reaction counts as unchecked, as the check had too few cases like it. On 20 measured enthalpies of splitting dimers (halides of Li, Na, K, Al, Ga, In, Sn and Fe, and Al2Me6), ωB97M-V is off by a mean of 5 kJ/mol (3.1%), and passes the marks that were set beforehand.", "check_of_the_search": "Of 139 random reactions that were searched again, with 2.5 times the effort and other random starts, 0 of 263 species and 2 of 32 saddles came out over 4 kJ/mol lower. The largest fall in a barrier was 41 kJ/mol (13%). The reaction enthalpies moved by a mean of 0.1 kJ/mol (0.04%). That leaves out 1 whose repeat hadn't ended.", "doubts": ["Some of these results are doubtful; see the notes after them."], "products_less_reactants": {"enthalpy_at_298_K_kJ_per_mol": {"ωB97M-V": 12.8, "PBE0-D3(BJ)": 15.7, "r²SCAN-D4": 10.9, "ωB97M(2)": 12.3}, "agreement": "The 4 values agree on its sign. They span 5 kJ/mol, or 37% of ωB97M-V's.", "no_value": {"CCSD(T)": "A species has opposed spins, which this run wasn't set up to hold."}, "its_parts_kJ_per_mol": {"ωB97M-V electronic energy": 18.4, "spin–orbit shift": 0.0, "PBE0-D3(BJ) zero-point energy": -2.9, "heating to 298 K": -2.7}, "PBE0-D3(BJ)_entropy_at_298_K_J_per_mol_K": 160, "ωB97M-V_Gibbs_energy_at_1_bar_kJ_per_mol": {"298 K": -35, "500 K": -72, "700 K": -109}, "D3(BJ)_dispersion's_part_of_PBE0's_value_kJ_per_mol": 22.8}, "ceilings_on_the_rate": {"method": "A rough ceiling, as no path was searched: the equilibrium constant, times the rate at which the two products would rejoin if every collision of hard spheres 5 Å across did so, and at most kT/h. A barrier to rejoining, a change of spin or the need to line up makes the real rate lower, perhaps by powers of ten. It's the forward rate alone, in the high-pressure limit, so a small molecule at a reactor's pressure can be far slower, and a surface far faster. The rates aren't checked against measurements, and an error of 10 kJ/mol changes one 8-fold at 300 °C. The methods share their entropies, whose error can be tenfold too, and isn't in the spread.", "200 °C": "In every method it's at the cap that kT/h sets, 10^13.0 per s, so the energies don't limit it.", "300 °C": "In every method it's at the cap that kT/h sets, 10^13.1 per s, so the energies don't limit it.", "400 °C": "In every method it's at the cap that kT/h sets, 10^13.1 per s, so the energies don't limit it."}, "species": [{"species": "[MoMe5]2", "name": "pentamethylmolybdenum dimer", "formula": "C10H30Mo2", "spin": "singlet", "⟨S²⟩_in_ωB97M-V": 1.021, "spins_tried": ["singlet", "triplet"], "electronic_energies_of_other_low_spins_over_this_one_kJ_per_mol": {"triplet": {"ωB97M-V": 0.0, "PBE0-D3(BJ)": 0.1, "r²SCAN-D4": 0.1, "ωB97M(2)": 0.0}}, "starts_relaxed": {"by the learned potential": 98, "by DFT, until clearly higher": 6}, "in_PBE0-D3(BJ)": {"bonds_to_the_centre": [{"ligand": "Me", "count": 8, "distances_Å": {"Mo–C": 2.115}, "bond_order": 0.91, "relaxed_force_constant_N_per_m": 201, "ligand's_intrinsic_charge_e": -0.24}, {"ligand": "Me", "count": 2, "distances_Å": {"Mo–C": 2.074}, "bond_order": 0.94, "relaxed_force_constant_N_per_m": 231, "ligand's_intrinsic_charge_e": -0.27}], "angles_degrees": {"C–Mo–C": [80, 81, 114, 115, 131]}, "distance_between_the_centres_Å": 5.489, "bond_order_between_the_centres": 0.0, "centre's_charge_e": {"intrinsic": 1.22, "Bader": 1.7}, "centre's_intrinsic_spin_population": -1.15, "dipole_moment_D": 2.39, "highest_filled_level_eV": -5.61, "orbital_gap_eV": 4.2, "zero_point_energy_kJ_per_mol": 932.3, "entropy_at_298_K_J_per_mol_K": 737, "strongest_harmonic_infrared_bands_[cm⁻¹,km/mol]": [[493, 57], [528, 109], [561, 57], [636, 56], [3100, 121]], "atoms_Å": "Mo 0.000 0.000 0.000; C -0.616 -1.672 -1.140; H 0.144 -1.988 -1.857; H -0.780 -2.469 -0.403; H -1.558 -1.511 -1.667; C 0.815 0.522 -1.887; H 1.204 1.541 -1.923; H 0.119 0.377 -2.714; H 1.641 -0.189 -2.021; C 1.398 -0.445 1.465; H 2.381 -0.619 1.015; H 1.084 -1.344 2.007; H 1.476 0.390 2.170; C -0.567 2.040 -0.115; H -1.155 2.261 -1.008; H 0.354 2.627 -0.165; H -1.143 2.334 0.767; C -2.003 -0.135 0.672; H -2.028 0.382 1.639; H -2.306 -1.176 0.806; H -2.720 0.358 0.013; Mo 3.139 4.423 0.843; C 1.334 5.529 0.772; H 0.440 4.904 0.747; H 1.317 6.202 -0.088; H 1.310 6.115 1.698; C 2.084 3.534 2.452; H 1.329 2.827 2.105; H 2.813 2.985 3.058; H 1.592 4.293 3.065; C 2.775 4.388 -1.241; H 1.749 4.133 -1.509; H 2.954 5.422 -1.563; H 3.458 3.718 -1.769; C 3.570 2.389 0.451; H 3.714 1.804 1.361; H 2.839 1.890 -0.187; H 4.514 2.432 -0.110; C 4.793 5.546 1.405; H 5.598 5.436 0.670; H 4.515 6.603 1.473; H 5.155 5.208 2.382"}}, {"species": "MoMe5", "name": "pentamethylmolybdenum", "formula": "C5H15Mo", "spin": "doublet", "⟨S²⟩_in_ωB97M-V": 0.76, "starts_relaxed": {"by the learned potential": 16, "by DFT, until clearly higher": 1}, "in_PBE0-D3(BJ)": {"bonds_to_the_centre": [{"ligand": "Me", "count": 1, "distances_Å": {"Mo–C": 2.076}, "bond_order": 0.95, "relaxed_force_constant_N_per_m": 230, "ligand's_intrinsic_charge_e": -0.28}, {"ligand": "Me", "count": 4, "distances_Å": {"Mo–C": 2.116}, "bond_order": 0.91, "relaxed_force_constant_N_per_m": 200, "ligand's_intrinsic_charge_e": -0.24}], "angles_degrees": {"C–Mo–C": [80, 81, 114, 115, 131]}, "centre's_charge_e": {"intrinsic": 1.22, "Bader": 1.7}, "centre's_intrinsic_spin_population": 1.15, "dipole_moment_D": 1.32, "highest_filled_level_eV": -5.66, "orbital_gap_eV": 4.33, "zero_point_energy_kJ_per_mol": 464.7, "entropy_at_298_K_J_per_mol_K": 448, "strongest_harmonic_infrared_bands_[cm⁻¹,km/mol]": [[491, 34], [528, 55], [3008, 48], [3099, 74], [3136, 40]], "atoms_Å": "Mo 0.000 0.000 0.000; C -1.702 1.189 -0.025; H -1.427 2.222 0.216; H -2.427 0.831 0.714; H -2.166 1.168 -1.017; C -0.293 -1.964 -0.729; H 0.630 -2.461 -1.036; H -0.820 -2.602 -0.017; H -0.910 -1.829 -1.627; C 1.165 0.116 -1.764; H 1.216 1.184 -2.009; H 0.700 -0.426 -2.590; H 2.187 -0.244 -1.635; C 1.723 0.969 0.765; H 1.394 1.484 1.676; H 2.124 1.698 0.057; H 2.517 0.274 1.046; C 0.284 -1.090 1.793; H 0.607 -0.456 2.621; H 0.985 -1.920 1.685; H -0.701 -1.517 2.020"}}], "notes_on_the_results": {"doubts": ["In ωB97M-V, [MoMe5]2 is a mixture of spins (⟨S²⟩ is 1.02, against 0.00 for a pure singlet), and its energy isn't corrected for that.", "In ωB97M-V the triplet of [MoMe5]2 is only 0 kJ/mol higher, which is too little to be sure of its spin."], "remarks": ["The lowest dimer found is a loose pair, with no bonded bridge."]}, "run_times": ["search over shapes, conformers and spins, with the learned potential OrbMol-v2, 2 runs (21 to 42 atoms): 57 to 1,305 s each on 4 vCPUs (AMD EPYC, Intel Xeon).", "PBE0-D3(BJ) relaxations and vibrations, in the DFT code (42 atoms): 590 s on one H200.", "single points in four functionals, with PBE0's charges and bond orders, in the DFT code, 2 runs (42 atoms): 476 to 600 s each on 16 vCPUs (AMD EPYC).", "PBE0-D3(BJ) relaxations and vibrations, in the DFT code (21 atoms): 192 s on 8 vCPUs (AMD EPYC).", "single points in four functionals, with PBE0's charges and bond orders, in the DFT code (21 atoms): 188 s on 8 vCPUs (AMD EPYC).", "PBE0 single points without and with spin–orbit coupling, in the DFT code (42 atoms): 738 s on 16 vCPUs (AMD EPYC).", "CCSD(T) in a triple-zeta basis, and MP2 in a quadruple-zeta one, in the DFT code (42 atoms): 756 s on one H200.", "PBE0 single points without and with spin–orbit coupling, in the DFT code (21 atoms): 98 s on 8 vCPUs (AMD EPYC).", "CCSD(T) in a triple-zeta basis, and MP2 in a quadruple-zeta one, in the DFT code, in which at least one calculation stopped for want of memory (21 atoms): 361 s on 16 vCPUs (AMD EPYC).", "CCSD(T) in a triple-zeta basis, and MP2 in a quadruple-zeta one, in the DFT code (21 atoms): 1,117 s on 32 vCPUs (AMD EPYC)."]}